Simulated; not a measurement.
{"formula": "K2Ni2CoO6", "space_group": "C2/m", "property": "effective masses", "method": {"name": "r²SCAN+U without spin–orbit coupling or phonons, as the bare bands' conductivity masses, averaged over each edge's carriers at 300 K", "program": "The DFT code and BoltzTraP2 26.3.1"}, "notes": ["A carrier's mass is the harmonic mean over directions.", "The distance to the next band is the least at one k-point, among the states within 0.1 eV of the edge.", "The moments are held in their order, which a real crystal may have lost at 300 K. Another order, even of nearly the same energy, can halve or double a heavy mass.", "These masses can depend strongly on the U, and with the same U two codes differed by a quarter in one of our tests. Real carriers in such a crystal may hop as small polarons, which are left out.", "The remaining notes are on the crystal's structure and ground state.", "In our tests on oxides, the gap in r²SCAN with a U missed measured ones by 0.5 eV on average, and was about as often too wide as too narrow.", "r²SCAN+U can choose the wrong magnetic order, or give one to a crystal that really has none."], "caution": "Some of these results are doubtful; see the notes after them.", "values": {"electron_mass_mₑ": 6.4, "electron_masses_by_direction_mₑ": {"along b": 2.5, "at 4° from a": 24, "at 4° from the normal to the ab plane": 44}, "electron_density_of_states_mass_mₑ": 11, "effective_density_of_conduction_states_at_300_K_per_cm3": 9.5e+20, "distance_to_the_next_conduction_band_of_its_spin_eV": 0.3, "hole_mass_mₑ": 2.8, "hole_masses_by_direction_mₑ": {"at 11° from a": 1.8, "along b": 2.3, "at 11° from the normal to the ab plane": 10}, "hole_density_of_states_mass_mₑ": 3.5, "effective_density_of_valence_states_at_300_K_per_cm3": 1.7e+20, "distance_to_the_next_valence_band_of_its_spin_eV": 0.3}, "structure": {"cell": {"a": 5.207, "b": 8.456, "c": 6.361, "beta": 107.55}, "sites": [["K", "4g", 0, 0.1737, 0], ["Ni", "4h", 0, 0.3331, 0.5], ["Co", "2c", 0, 0, 0.5], ["O", "4i", 0.2716, 0, 0.345], ["O", "8j", 0.2049, 0.164, 0.6643]], "relaxed_in": "r²SCAN+U (U = 2.4 eV on Ni and 2.3 eV on Co)", "starting_structure": "a guess, made by putting other elements into a known structure and scaling its cell"}, "ground_state": {"method": "r²SCAN+U", "program": "dft", "energy_above_hull_meV_per_atom": 50, "magnetic_order": "antiferromagnetic"}, "notes_on_the_results": {"notes": ["The gap of these bands, 0.73 eV, is well under HSE06's, 2.18, but HSE06 can overstate the gaps of such compounds, so either may be the nearer.", "The magnetic cell is twice as large as the crystal's primitive cell. That folds the bands, so the next band can be the same one, brought from another wavevector."], "on_the_method": {"known_error": "We have no test on magnets or on bands as narrow as its electrons', whose masses depend strongly on the functional and the U, and whose real carriers often hop as small polarons."}}, "run_times": {"this_property": ["r²SCAN+U single point with band energies, 6 runs (22 atoms, 147 k-points, spin-polarised): from 15 s (bands at 63 k-points) to 2.3 min (bands at 320 k-points) on 16 vCPUs, summing to 6.0 min.", "BoltzTraP2, band interpolation and Boltzmann transport (22 atoms, 8 bands, 581 irreducible k-points): 9 s on 4 vCPUs (AMD EPYC).", "Together these used 97 vCPU-minutes."]}}